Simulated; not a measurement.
{"formula": "In3SnO6", "space_group": "R-3", "property": "vacancy", "of": {"defect": "In vacancy", "charge": 0}, "method": {"name": "r²SCAN supercell, relaxed in a fixed cell", "program": "dft", "known_error": "In 25 pure metals the vacancy's energy was 0.3 eV from the measured one on average and up to 1.1 eV off; no alloy or metallic compound was checked, and of magnetic compounds only two oxides, whose O vacancies were 0.3 and 0.9 eV too high."}, "notes": ["It is in a supercell of 80 atoms that repeats every 11.0 Å.", "Its cell was run without spin, so no moment was looked for. The defect shifts the Fermi level of so small a cell, so the energy can lie 0.5 eV above a lone defect's.", "The values leave out spin–orbit coupling."], "values": {"formation_energy_with_its_atom_put_in_its_element_eV": -1.57, "the_same_with_no_atom_moved_eV": 0.89, "element_as": "tetragonal In (space group I4/mmm)", "change_of_net_moment_muB": null}, "structure": {"cell": {"a": 9.21, "c": 11.027}, "sites": [["In", "18f", 0.0396, 0.2645, 0.2116], ["Sn", "3a", 0, 0, 0], ["Sn", "3b", 0, 0, 0.5], ["O", "18f", 0.0256, 0.1854, 0.8778], ["O", "18f", 0.0274, 0.2102, 0.404]], "relaxed_in": "r²SCAN", "starting_structure": "a calculated one from the Alexandria database"}, "ground_state": {"method": "r²SCAN", "program": "dft", "energy_above_hull_meV_per_atom": 107, "magnetic_order": "none"}, "notes_on_the_results": {"notes": ["Since its energy is below zero, the perfect crystal would give up some In to the element. The energy with no atom moved is rough, since it adds the gain by relaxing as found on the relaxation's coarser k-points.", "Relaxing moves the nearest atoms: 6 O by 0.12 to 0.37 Å outwards.", "The final run's finer k-points raised the vacancy's energy by 0.09 eV, which is included. A learned potential (PET-OMat) gave DFT its first guess, and found no other low minimum by pushing the atoms around this vacancy. From the undistorted crystal, DFT reached the same energy."]}, "run_times": {"this_property": ["The learned potential PET-OMat, relaxations of a supercell with a vacancy (79 atoms, 1 defect position): 47 s on 16 vCPUs (AMD EPYC).", "r²SCAN relaxation in a fixed cell, 2 runs (3×3×3 k-mesh, 5 steps): 59 s (80 atoms) and 1.7 min (79 atoms) on 16 vCPUs (AMD EPYC).", "r²SCAN relaxation in a fixed cell (79 atoms, 3×3×3 k-mesh, 5 steps): 7 s on one H100 GPU.", "r²SCAN single point, 3 runs: from 14 s (20 atoms, 108 k-points) to 2.4 min (79 atoms, 3×3×3 k-mesh) on 4 vCPUs, summing to 3.1 min.", "r²SCAN single point (79 atoms, 160 k-points): 6.0 min on 16 vCPUs (AMD EPYC).", "Together these used 2.7 vCPU-hours and 7 s of an H100.", "Its runs, timed or not, include those on the perfect crystal, but not any shared ones behind its element's energy."]}}